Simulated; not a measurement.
{"formula": "Zr2IrZn", "space_group": "P2_1/m", "property": "optical response and colour of a metal", "method": {"name": "r²SCAN", "program": "dft", "known_error": "In our tests on 21 metals, its reflectance near 633 nm missed the measured one by 4 percentage points in the median, but by 19 to 28 in copper, TiN and AuAl₂, and in an earlier test by 38 in VN."}, "notes": ["The spectrum is that of independent particles, without local fields or spin–orbit coupling. The free electrons' damping isn't calculated, but taken as 0.1 eV. The transitions between bands are smeared by 0.1 eV, and their lifetimes, which would smooth peaks and dips, are left out.", "A reflectance is a flat surface's at normal incidence, and the colour is that of its mirror reflection in daylight. They and ε are means over polarisations. The film is free-standing and has that mean ε, and the sunlight is AM1.5G. The sphere is far smaller than the wavelength, and a value for a range is a mean over photon energy. The dip is the lowest clear local minimum from 390 to 750 nm, and its place is only rough.", "The lowest plasmon is taken as the first energy at which ε₁ rises through zero with an ε₂ under 2, or under 5 if that zero is sharp. The strongest peak of energy loss can lie far higher. Over 8 eV ε₁ often grazes zero, so the plasmon can be many eV wide, and another zero could have counted. Its energy hasn't been tested against measurement."], "structure": {"cell": {"a": 5.613, "b": 4.338, "c": 6.743, "beta": 114.13}, "sites": [["Zr", "2e", 0.1712, 0.25, 0.4078], ["Zr", "2e", 0.7227, 0.25, 0.9207], ["Ir", "2e", 0.1447, 0.25, 0.7959], ["Zn", "2e", 0.6153, 0.25, 0.2982]], "relaxed_in": "r²SCAN", "starting_structure": "a calculated one from the Alexandria database"}, "values": {"unscreened_plasma_energy_of_free_electrons_eV": 2.86, "least_unscreened_plasma_energy_over_polarisations_eV": 2.37, "polarisation_of_plasmon_and_onset": "in the direction in which the crystal conducts best", "lowest_plasmon_eV": 16.08, "interband_onset_eV": null, "reflectance_percent": {"450 nm": 45, "550 nm": 51, "633 nm": 55, "650 nm": 55}, "permittivity_at_633_nm": {"ε1": -0.35, "ε2": 22}, "dip_in_reflectance": {"wavelength_nm": 480, "reflectance_percent": 44}, "interband_ε2": {"0.5 eV": 62, "0.75 eV": 48, "1 eV": 38, "1.25 eV": 32, "1.5 eV": 28, "2 eV": 21, "3 eV": 14, "5 eV": 11}, "plasmonic_quality_−ε1/ε2_at_633_nm": 0.02, "colour_CIELAB": {"L*": 77, "a*": 3, "b*": 6, "C*": 7}, "sunlight_absorbed_by_an_opaque_piece_percent": 45, "daylight_through_a_10_nm_film_percent": 26, "width_of_hyperbolic_range_eV": 0.0, "absorption_of_a_small_sphere_in_water_um2_per_um3": {"400 to 700 nm": 14, "700 to 1350 nm": 4.7}, "mean_interband_ε2_from_800_to_2500_nm": 40}, "ground_state": {"method": "r²SCAN", "program": "dft", "energy_above_hull_meV_per_atom": 0, "magnetic_order": "none"}, "notes_on_the_results": {"notes": ["The free electrons' plasma energy is 2.86 eV (3.1 along b, 3.0 at 43° from c and 2.4 at 19° from a). The plasmon is given for light polarised in the direction in which the crystal conducts best. That polarisation's ε₁ first rises through zero at 0.46 eV, but with an ε₂ of 55 that is too damped to count as a plasmon. The lowest zero that is sharp, or has little loss, is the plasmon at 16.08 eV.", "For light polarised in the direction in which the crystal conducts best, the ε₂ of the transitions between bands is already over 1 at 0.3 eV, the lowest energy that is looked at, so no onset is given. A clear window, in which it stays under 1 just above the plasmon, is looked for only where the plasmon lies under 5 eV.", "At 633 nm, by axis, ε is −2.8 + 26i perpendicular to the ab plane, 0.11 + 19i along a and 1.6 + 21i along b. Depending on the polarisation, the reflectance runs from 52 to 60%, a contrast of 7 points by the unrounded values.", "The absorption of a small sphere of it in water has no strong, clear peak between 0.5 and 5 eV, but rises to 50 μm² per μm³ by 5 eV. The sphere's plasmon needs ε₁ near −3.5 and a small ε₂.", "From 1.42 eV to 2.59 eV, ε₁ is negative for one polarisation and positive for another, and that is the widest of several such stretches. But to count as hyperbolic it has to be larger in size than ε₂ in both, and no such range is 0.05 eV wide. Within that stretch it comes nearest at 2.38 eV, where ε is −3.3 + 17i perpendicular to the ab plane and 2.3 + 12i along a."]}, "run_times": {"this_property": ["r²SCAN single point with independent-particle optics (8 atoms, 420 k-points, 74 empty bands): 64 min on 4 vCPUs (AMD EPYC)."]}}